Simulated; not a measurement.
{"formula": "NaCuSbTe3", "space_group": "P2_1/m", "property": "relaxed structure and formation energy", "method": {"name": "r²SCAN+rVV10", "program": "dft"}, "notes": ["A learned potential took the relaxation's first steps, and DFT finished it. No distortion of lower symmetry was looked for, except any that an order of spins or orbitals brings, so the crystal may be unstable against one.", "The values with spin–orbit coupling rest on a further run, with no atom moved. All the others leave it out.", "The hull is built from a list of measured and predicted phases of these elements, in the same method. Most of those were relaxed by a learned potential and then loosely by DFT, which in a few left the potential's cell as it was.", "In our tests the cohesive energies of 22 transition metals missed by 0.4 eV per atom on average, and a compound carries its elements' errors in proportion.", "The states at the Fermi level are averaged over about 0.1 eV.", "A label such as Te1 counts that element's sites, in the structure's order.", "The formation energy is relative to bcc Na, fcc Cu, rhombohedral Sb and trigonal Te.", "Our list of phases has no other structure of this formula, so none was compared."], "structure": {"cell": {"a": 9.206, "b": 4.14, "c": 9.36, "beta": 104.37}, "sites": [["Na", "2e", 0.2337, 0.25, 0.18], ["Cu", "2e", 0.5669, 0.25, 0.0658], ["Sb", "2e", 0.1414, 0.25, 0.6631], ["Te", "2e", 0.4797, 0.25, 0.7806], ["Te", "2e", 0.8059, 0.25, 0.555], ["Te", "2e", 0.868, 0.25, 0.1089]], "relaxed_in": "r²SCAN+rVV10", "before_relaxation": {"source": "a calculated one from the Alexandria database", "space_group": "P2_1/m", "cell": {"a": 9.302, "b": 4.204, "c": 9.536, "beta": 104.16}, "sites": [["Na", "2e", 0.2323, 0.25, 0.1783], ["Cu", "2e", 0.5681, 0.25, 0.0664], ["Sb", "2e", 0.1422, 0.25, 0.6625], ["Te", "2e", 0.4814, 0.25, 0.7832], ["Te", "2e", 0.8099, 0.25, 0.555], ["Te", "2e", 0.8676, 0.25, 0.1113]]}}, "values": {"formation_energy_eV_per_atom": -0.332, "energy_above_hull_meV_per_atom": 46, "cohesive_energy_eV_per_atom": 2.93, "band_gap_eV": 0.0, "states_at_fermi_level_per_eV_per_atom": 0.4, "unenhanced_sommerfeld_coefficient_mJ_per_K2_per_mol_of_atoms": 0.94, "density_g_per_cm3": 5.68, "volume_Å3_per_atom": 28.79, "magnetic_order": "none", "formation_energy_with_spin_orbit_eV_per_atom": -0.329, "band_gap_with_spin_orbit_eV": 0.0, "states_at_fermi_level_with_spin_orbit_per_eV_per_atom": 0.41, "dimensions_of_bonding": 3, "is_polar": false, "nearest_neighbours_Å": {"Cu–Cu": 2.56, "Cu–Te": 2.59, "Sb–Te": 2.99, "Na–Te": 3.27}, "neighbours": {"Na": "7 Te at 3.27 to 3.35 Å", "Cu": "2 Cu at 2.56 Å and 4 Te (1 at 2.59, 2 at 2.62 and 1 at 2.70 Å) [CuTe₄, with angles of 101, 103, 105 and 121°]", "Sb": "6 Te (2 at 2.99, 1 at 3.00 and 3 at 3.03 Å) [SbTe₆ octahedron, angles 86 to 96°]", "Te1": "3 Cu (1 at 2.59 and 2 at 2.62 Å), 1 Sb at 3.03 Å and 2 Na at 3.30 Å", "Te2": "3 Sb (1 at 3.00 and 2 at 3.03 Å) and 2 Na at 3.32 Å", "Te3": "1 Cu at 2.70 Å, 2 Sb at 2.99 Å and 3 Na (1 at 3.27 and 2 at 3.35 Å)"}, "shortest_distances_of_other_pairs_Å": {"Na–Cu": 3.49, "Cu–Sb": 3.81}, "lowest_mixture_of_other_formulas": [{"formula": "NaSbTe2", "space_group": "R-3m", "share_of_atoms": 0.613, "formation_energy_eV_per_atom": -0.532, "structure_is_from": "the Materials Project"}, {"formula": "Cu5Te4", "space_group": "Pmm2", "share_of_atoms": 0.3, "formation_energy_eV_per_atom": -0.076, "structure_is_from": "our own calculations"}, {"formula": "NaTe3", "space_group": "P-3c1", "share_of_atoms": 0.053, "formation_energy_eV_per_atom": -0.471, "structure_is_from": "the Materials Project"}, {"formula": "Sb2Te3", "space_group": "R-3m", "share_of_atoms": 0.033, "formation_energy_eV_per_atom": -0.128, "structure_is_from": "the Materials Project"}], "energy_above_that_mixture_meV_per_atom": 46}, "notes_on_the_results": {"notes": ["Through its 7 Te, Na shares faces with 2 Na, edges with 2 Na, 3 Cu and 4 Sb, and corners with 3 Cu and 6 Sb. Through its 4 Te, Cu shares edges with 3 Na, 2 Cu and 2 Sb, and corners with 3 Na, 2 Cu (Cu–Te–Cu 105°) and 1 Sb. Through its 6 Te, Sb shares edges with 4 Na, 2 Cu and 4 Sb, and corners with 6 Na and 1 Cu.", "No lower state came from starting with parallel or opposed spins."], "on_the_method": {"known_error": "On compounds with a large volume per atom in our tests, it missed measured formation enthalpies by 0.06 eV per atom and volumes by 1.7% on average. Its competing phases and elements may have used any of our builds. Put on one zero, their energies agreed within 0.13 meV per atom in nine of ten, but about one magnetic run in fifty ended in another state."}}, "run_times": {"relaxation_and_ground_state": ["The learned potential PET-MAD, first guess at the structure, which DFT may not use (12 atoms): 18 s on 4 vCPUs (AMD EPYC).", "r²SCAN+rVV10 single point (12 atoms, 24 k-points, spin-polarised): 24 s on 4 vCPUs (Intel Xeon).", "r²SCAN+rVV10 single point, 14 runs: from 7 s (12 atoms, 100 k-points, light settings) to 48 s (24 atoms, 54 k-points, spin-polarised, light settings) on 16 vCPUs (Intel Xeon), summing to 4.3 min.", "r²SCAN+rVV10 relaxation (12 atoms, 100 k-points, 8 steps): 56 s on 16 vCPUs (Intel Xeon).", "r²SCAN+rVV10 single point with band energies (12 atoms, 144 k-points, bands at 172 k-points): 46 s on 16 vCPUs (Intel Xeon).", "r²SCAN+rVV10 single point with density of states (12 atoms, 48 k-points, 384-point k-mesh for the density of states): 16 s on 16 vCPUs (Intel Xeon).", "r²SCAN+rVV10+SOC single point with density of states (12 atoms, 48 k-points, 384-point k-mesh for the density of states): 78 s on 16 vCPUs (Intel Xeon).", "Together these used 2.1 vCPU-hours."]}}